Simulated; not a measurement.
{"material": "amorphous Ge₂Nb₂O₉ on monolayer WSe₂", "family": "amorphous insulators on monolayer channels", "design": {"channel": "WSe2", "host": "Ge", "guest": "Nb", "share": 0.5, "nitrogen": 0}, "what": "one periodic stack of amorphous Ge₂Nb₂O₉ and monolayer WSe₂, with two interfaces", "formula": "Nb20W12Ge20H8O94Se24", "method": "A stack is periodic, with one perfect trigonal prismatic sheet of 12 formula units between the two faces of a film of the insulator. The film was melted and quenched alone by the learned potential PET-MAD, with every mass set to 25 u, and four hydrogens on each face, which extra anions balance (two H₂O in an oxide). Restraints kept it within 21 Å, the anions apart, and each hydrogen on an anion near its face. That potential, with D3's dispersion, laid the sheet on the film and set the stack's height. Then r²SCAN+rVV10 relaxed its atoms for up to about eight steps at Γ, and r²SCAN at one other k-point lined up the sheet and the film's middle by the potentials at their atoms. The insulator's edges are medians over 6 cells of the glass alone, which PET-MAD quenched and r²SCAN relaxed. They are from PBE0 with 1/ε∞ of exact exchange, in one snapshot of PET-MAD's zero-point and 300 K vibrations. The sheet is cut from the 2H crystal, as r²SCAN+rVV10 relaxes that. Its edges are the free sheet's in HSE06, each moved as spin–orbit coupling moves r²SCAN's. The code is our DFT code, but for the crystal, the spin–orbit shifts and the glass's ε∞, which are VASP's.", "check_against_measurements": {"summary": "This method failed its check, against 20 barriers for holes by photoemission on MoS₂ and WS₂ of one or more layers. A change of insulator was 1.31 eV off (root mean square), where 0.5 was allowed and predicting no change gives 1.28. The values were 1.0 eV off, and the worst, one each of TiO₂ and ZnO, 2.5 eV. Three changes of channel on silica were 0.95 eV off, against 0.57. Six conduction edges by internal photoemission were from 0.4 eV too low to 1.4 eV too high. These figures are from before hydrogen was tethered to the anions in the melt. The channel's gap, which the barrier for electrons subtracts, is unchecked, as are the density, the permittivity and the bonds.", "properties": {}}, "caveats": ["The barriers rest on the dipoles of the film's faces, which the potential and the assumed amount of hydrogen set, and the standard errors leave that out. The potential feels no long-range field, and nothing keeps a film unpolarised. So a stack's barriers are for the film's middle, between faces whose own can differ by 2 eV. An insulator that is grown on a sheet may meet it quite differently, and its screening of the sheet's gap isn't included.", "A stack has a gap if r²SCAN gives it over 0.3 eV at its one k-point. The others are averaged in, and the mean is unsound if they are the majority.", "By our own rule, a cell is partly crystallised if its cations' strongest Bragg peak is over half a perfect crystal's. Glassy ones have 0.15 to 0.4 of it, and some lie between.", "The hybrid's gaps of these glasses can miss those of real films by about 2 eV either way. Silica's is 9.9 eV against a measured 8.9 (Afanas'ev and Stesmans, 2000).", "The quick quench leaves defects in some films, such as molecules of water, or silicon with under four anions."], "this_stack": {"electron_barrier_ev": -0.036, "hole_barrier_ev": 4.502, "r2scan_gap_at_one_k_point_ev": 1.19}, "mean_of_all_stacks": {"electron_barrier_ev": -0.117, "hole_barrier_ev": 4.583, "percent_with_a_gap": 100.0}, "partly_crystallised": false, "strongest_bragg_peak_of_the_cations": 0.19, "closest_pair_across_without_hydrogen": {"atoms": "Se–O", "angstrom": 2.96}, "hydrogens_on_no_anion": 0, "oxygens_with_two_or_more_hydrogens": 1, "quench_ps": 14.4, "structure_from_learned_potential": {"lattice_angstrom": [[11.424, 0.0, 0.0], [-5.712, 9.894, 0.0], [0.0, 0.0, 28.443]], "sites_fractional": [["W", 0.1784, 0.6964, 0.0618], ["Se", 0.8436, 0.3628, 0.0035], ["Se", 0.8446, 0.3633, 0.1204], ["W", 0.3451, 0.0305, 0.0627], ["Se", 0.0114, 0.6971, 0.0037], ["Se", 0.012, 0.6973, 0.1199], ["W", 0.1778, 0.1968, 0.0623], ["Se", 0.8452, 0.8637, 0.0037], ["Se", 0.8444, 0.8639, 0.1206], ["W", 0.344, 0.5298, 0.0618], ["Se", 0.0109, 0.1955, 0.0035], ["Se", 0.0106, 0.197, 0.1205], ["W", 0.5115, 0.8637, 0.0621], ["Se", 0.1773, 0.5295, 0.003], ["Se", 0.1765, 0.5285, 0.1196], ["W", 0.5115, 0.3644, 0.062], ["Se", 0.1797, 0.0302, 0.0046], ["Se", 0.1779, 0.0306, 0.121], ["W", 0.6783, 0.697, 0.0622], ["Se", 0.3445, 0.3634, 0.0038], ["Se", 0.3446, 0.364, 0.1204], ["W", 0.8441, 0.0302, 0.0621], ["Se", 0.5116, 0.6969, 0.0035], ["Se", 0.511, 0.6965, 0.1201], ["W", 0.6779, 0.1971, 0.062], ["Se", 0.345, 0.8643, 0.0037], ["Se", 0.3447, 0.8628, 0.1204], ["W", 0.8444, 0.5296, 0.062], ["Se", 0.5103, 0.1964, 0.004], ["Se", 0.5122, 0.1986, 0.1204], ["W", 0.0117, 0.8643, 0.0622], ["Se", 0.6785, 0.531, 0.0039], ["Se", 0.6784, 0.5305, 0.1207], ["W", 0.0102, 0.3626, 0.0615], ["Se", 0.6778, 0.0301, 0.0035], ["Se", 0.6775, 0.031, 0.1202], ["O", 0.1638, 0.2719, 0.6486], ["O", 0.079, 0.0302, 0.9094], ["O", 0.2475, 0.9987, 0.4298], ["O", 0.4894, 0.071, 0.7859], ["O", 0.756, 0.2994, 0.8315], ["O", 0.2907, 0.9698, 0.6062], ["Nb", 0.5686, 0.9783, 0.728], ["Ge", 0.7209, 0.6199, 0.5446], ["O", 0.2872, 0.9713, 0.2893], ["O", 0.0131, 0.1476, 0.8335], ["Nb", 0.6623, 0.6534, 0.3257], ["O", 0.2851, 0.4245, 0.5492], ["O", 0.4428, 0.0885, 0.8838], ["O", 0.6001, 0.6434, 0.8611], ["Ge", 0.1371, 0.8351, 0.5866], ["O", 0.8531, 0.4015, 0.3016], ["O", 0.8779, 0.0611, 0.6525], ["O", 0.41, 0.3026, 0.6106], ["O", 0.0766, 0.8236, 0.7763], ["O", 0.5305, 0.6706, 0.2675], ["O", 0.9176, 0.8252, 0.4379], ["O", 0.3722, 0.6455, 0.4012], ["O", 0.8795, 0.7621, 0.7091], ["O", 0.5576, 0.7756, 0.5019], ["O", 0.7658, 0.6354, 0.374], ["O", 0.1683, 0.3393, 0.8925], ["Nb", 0.361, 0.1749, 0.4551], ["O", 0.5927, 0.1686, 0.3145], ["Nb", 0.9586, 0.4583, 0.7146], ["Nb", 0.0153, 0.1375, 0.5061], ["O", 0.5497, 0.3163, 0.7319], ["O", 0.8316, 0.8119, 0.8037], ["O", 0.7449, 0.1854, 0.3926], ["O", 0.0182, 0.298, 0.4903], ["O", 0.3266, 0.6797, 0.2116], ["O", 0.5275, 0.1872, 0.442], ["O", 0.6012, 0.4969, 0.2868], ["Nb", 0.7833, 0.2238, 0.3275], ["O", 0.0464, 0.1408, 0.5681], ["O", 0.3464, 0.2713, 0.8964], ["O", 0.7971, 0.794, 0.5377], ["Ge", 0.3225, 0.0017, 0.6665], ["O", 0.6732, 0.5284, 0.6733], ["O", 0.4809, 0.0284, 0.6805], ["Nb", 0.3573, 0.4747, 0.4109], ["O", 0.0885, 0.6839, 0.295], ["Nb", 0.9926, 0.2269, 0.6264], ["O", 0.8317, 0.0164, 0.4957], ["Nb", 0.2131, 0.7789, 0.7581], ["O", 0.0094, 0.819, 0.6222], ["O", 0.1323, 0.1061, 0.4687], ["O", 0.321, 0.4298, 0.2422], ["Ge", 0.8992, 0.3253, 0.5215], ["O", 0.6239, 0.8933, 0.6838], ["O", 0.5436, 0.5412, 0.552], ["O", 0.4915, 0.8738, 0.2931], ["O", 0.7814, 0.8063, 0.2905], ["O", 0.5295, 0.3087, 0.8216], ["O", 0.1159, 0.5901, 0.7494], ["O", 0.287, 0.1262, 0.686], ["Ge", 0.0944, 0.2482, 0.3612], ["O", 0.3909, 0.2537, 0.5157], ["Nb", 0.1073, 0.6648, 0.5116], ["O", 0.663, 0.896, 0.2133], ["O", 0.242, 0.0728, 0.8261], ["Ge", 0.9812, 0.5289, 0.2677], ["Nb", 0.0685, 0.9603, 0.4113], ["O", 0.6445, 0.3682, 0.9095], ["O", 0.1348, 0.6792, 0.5784], ["O", 0.9496, 0.4942, 0.519], ["Ge", 0.7024, 0.2622, 0.4373], ["O", 0.2768, 0.8413, 0.8227], ["Ge", 0.4521, 0.1032, 0.2777], ["O", 0.0222, 0.6664, 0.4482], ["Nb", 0.165, 0.1487, 0.867], ["Ge", 0.5597, 0.4696, 0.7192], ["O", 0.9729, 0.2746, 0.3368], ["O", 0.7821, 0.4305, 0.4192], ["O", 0.28, 0.5831, 0.3095], ["O", 0.799, 0.5791, 0.5872], ["O", 0.4009, 0.8276, 0.7468], ["O", 0.0777, 0.8677, 0.3573], ["O", 0.1666, 0.3608, 0.4085], ["Nb", 0.3966, 0.6233, 0.5305], ["Nb", 0.8417, 0.6717, 0.6504], ["O", 0.6856, 0.1717, 0.732], ["Nb", 0.4049, 0.7376, 0.3421], ["O", 0.9625, 0.2795, 0.7531], ["O", 0.4229, 0.5106, 0.4683], ["O", 0.4134, 0.6906, 0.5853], ["O", 0.8154, 0.4269, 0.7506], ["O", 0.3948, 0.4186, 0.6997], ["O", 0.7665, 0.0758, 0.2939], ["Nb", 0.845, 0.617, 0.433], ["O", 0.0807, 0.4657, 0.2422], ["O", 0.993, 0.0253, 0.7457], ["Nb", 0.4026, 0.3837, 0.2922], ["O", 0.0244, 0.0807, 0.3808], ["O", 0.9725, 0.3466, 0.6653], ["O", 0.799, 0.571, 0.836], ["Ge", 0.7804, 0.4318, 0.8682], ["O", 0.232, 0.2846, 0.3244], ["O", 0.8986, 0.2639, 0.5769], ["Ge", 0.4897, 0.2634, 0.8801], ["O", 0.743, 0.2348, 0.4937], ["Nb", 0.6398, 0.267, 0.7757], ["Ge", 0.3623, 0.0158, 0.8301], ["O", 0.3628, 0.2904, 0.4128], ["O", 0.7408, 0.5737, 0.4865], ["O", 0.8891, 0.5548, 0.2242], ["O", 0.6005, 0.5779, 0.7671], ["Ge", 0.7083, 0.8802, 0.5297], ["O", 0.7445, 0.7666, 0.632], ["O", 0.3012, 0.8161, 0.3622], ["O", 0.4134, 0.2361, 0.2724], ["Ge", 0.7278, 0.9063, 0.6371], ["Nb", 0.9119, 0.1153, 0.7768], ["O", 0.7248, 0.0018, 0.7736], ["O", 0.2142, 0.8547, 0.6989], ["O", 0.9341, 0.495, 0.8992], ["O", 0.2569, 0.6482, 0.4981], ["O", 0.494, 0.0768, 0.2211], ["Ge", 0.1879, 0.8342, 0.3255], ["Nb", 0.6646, 0.8876, 0.2741], ["O", 0.1223, 0.8418, 0.5239], ["O", 0.9412, 0.571, 0.6729], ["Ge", 0.7053, 0.6449, 0.8159], ["Ge", 0.9519, 0.8575, 0.7584], ["Ge", 0.2552, 0.5402, 0.2492], ["O", 0.5937, 0.7723, 0.3489], ["Ge", 0.4014, 0.3716, 0.5575], ["Ge", 0.3164, 0.2791, 0.6622], ["O", 0.6888, 0.9486, 0.5823], ["O", 0.4665, 0.4992, 0.3527], ["H", 0.4708, 0.9836, 0.2178], ["H", 0.4221, 0.736, 0.2184], ["H", 0.9467, 0.6311, 0.2044], ["H", 0.5558, 0.6431, 0.2388], ["H", 0.2585, 0.4138, 0.8979], ["H", 0.1134, 0.3724, 0.8785], ["H", 0.6546, 0.6932, 0.8877], ["H", 0.9915, 0.588, 0.8899]]}, "structure_after_r2scan": {"lattice_angstrom": [[11.424, 0.0, 0.0], [-5.712, 9.894, 0.0], [0.0, 0.0, 28.443]], "sites_fractional": [["W", 0.1807, 0.7025, 0.0618], ["Se", 0.845, 0.3682, 0.0028], ["Se", 0.8459, 0.3683, 0.1205], ["W", 0.3465, 0.0358, 0.0625], ["Se", 0.0134, 0.7031, 0.0033], ["Se", 0.0134, 0.7028, 0.1199], ["W", 0.1799, 0.2024, 0.062], ["Se", 0.8468, 0.8694, 0.0029], ["Se", 0.8465, 0.8698, 0.1208], ["W", 0.3459, 0.5355, 0.0618], ["Se", 0.0128, 0.2014, 0.003], ["Se", 0.0125, 0.2024, 0.1205], ["W", 0.5133, 0.8696, 0.062], ["Se", 0.1793, 0.5355, 0.0028], ["Se", 0.1779, 0.5336, 0.12], ["W", 0.5132, 0.3701, 0.0615], ["Se", 0.1816, 0.0362, 0.0038], ["Se", 0.1798, 0.0363, 0.1211], ["W", 0.6807, 0.703, 0.0619], ["Se", 0.3458, 0.3695, 0.0031], ["Se", 0.3466, 0.3694, 0.1205], ["W", 0.8458, 0.0354, 0.0618], ["Se", 0.5135, 0.7028, 0.0032], ["Se", 0.5133, 0.7018, 0.1203], ["W", 0.6793, 0.2027, 0.0616], ["Se", 0.3469, 0.8699, 0.0033], ["Se", 0.3467, 0.869, 0.1209], ["W", 0.8457, 0.5349, 0.0616], ["Se", 0.5112, 0.2016, 0.0033], ["Se", 0.5138, 0.2044, 0.1205], ["W", 0.0134, 0.8705, 0.0619], ["Se", 0.6802, 0.537, 0.003], ["Se", 0.6798, 0.5357, 0.1206], ["W", 0.0117, 0.3682, 0.0614], ["Se", 0.6792, 0.0356, 0.0029], ["Se", 0.6799, 0.0372, 0.1204], ["O", 0.1626, 0.2698, 0.6484], ["O", 0.0783, 0.0316, 0.9079], ["O", 0.2504, 0.9964, 0.4293], ["O", 0.4832, 0.0663, 0.7852], ["O", 0.7507, 0.2943, 0.8312], ["O", 0.2896, 0.9663, 0.607], ["Nb", 0.5655, 0.9732, 0.7284], ["Ge", 0.7236, 0.6193, 0.5453], ["O", 0.2908, 0.9828, 0.2967], ["O", 0.0048, 0.142, 0.8321], ["Nb", 0.6663, 0.6571, 0.3262], ["O", 0.2874, 0.4249, 0.549], ["O", 0.4395, 0.0861, 0.8829], ["O", 0.5925, 0.6375, 0.8592], ["Ge", 0.1358, 0.8323, 0.5875], ["O", 0.8632, 0.4091, 0.3025], ["O", 0.8773, 0.0563, 0.6521], ["O", 0.4074, 0.2988, 0.61], ["O", 0.072, 0.8186, 0.7765], ["O", 0.5285, 0.6682, 0.2712], ["O", 0.9192, 0.8276, 0.4398], ["O", 0.3747, 0.6423, 0.4019], ["O", 0.8766, 0.7553, 0.7097], ["O", 0.5625, 0.7717, 0.5009], ["O", 0.7696, 0.6399, 0.3755], ["O", 0.1681, 0.3427, 0.8867], ["Nb", 0.363, 0.1729, 0.4544], ["O", 0.5981, 0.1763, 0.3152], ["Nb", 0.9548, 0.4501, 0.716], ["Nb", 0.0184, 0.1367, 0.5059], ["O", 0.5487, 0.3137, 0.7312], ["O", 0.8283, 0.8089, 0.8035], ["O", 0.7496, 0.1884, 0.3916], ["O", 0.0218, 0.2979, 0.4904], ["O", 0.3299, 0.687, 0.2126], ["O", 0.5312, 0.1886, 0.4413], ["O", 0.6075, 0.5009, 0.2876], ["Nb", 0.7883, 0.2296, 0.3263], ["O", 0.0497, 0.139, 0.5676], ["O", 0.343, 0.2701, 0.8954], ["O", 0.801, 0.7933, 0.5381], ["Ge", 0.321, 0.9989, 0.6674], ["O", 0.6698, 0.5235, 0.6721], ["O", 0.4799, 0.0269, 0.6807], ["Nb", 0.3586, 0.4716, 0.4104], ["O", 0.0968, 0.6915, 0.2914], ["Nb", 0.9908, 0.2233, 0.6264], ["O", 0.8342, 0.0153, 0.4957], ["Nb", 0.2093, 0.7745, 0.7589], ["O", 0.0089, 0.8157, 0.6235], ["O", 0.1359, 0.1047, 0.4687], ["O", 0.3242, 0.4328, 0.2415], ["Ge", 0.9013, 0.3235, 0.5212], ["O", 0.6215, 0.8907, 0.6829], ["O", 0.5459, 0.5393, 0.5522], ["O", 0.4911, 0.8771, 0.2966], ["O", 0.7823, 0.8099, 0.2911], ["O", 0.5251, 0.3045, 0.8211], ["O", 0.1118, 0.5856, 0.7492], ["O", 0.2842, 0.1236, 0.6858], ["Ge", 0.0981, 0.2477, 0.3606], ["O", 0.3937, 0.2542, 0.5148], ["Nb", 0.1089, 0.6644, 0.512], ["O", 0.6465, 0.8867, 0.2161], ["O", 0.2387, 0.0724, 0.8246], ["Ge", 0.9861, 0.5339, 0.2658], ["Nb", 0.0708, 0.9581, 0.4118], ["O", 0.6419, 0.3675, 0.9085], ["O", 0.1371, 0.6782, 0.5787], ["O", 0.9524, 0.4926, 0.5196], ["Ge", 0.7059, 0.2638, 0.4362], ["O", 0.2729, 0.8387, 0.8227], ["Ge", 0.4543, 0.1063, 0.2795], ["O", 0.0254, 0.6695, 0.4489], ["Nb", 0.1623, 0.1502, 0.8658], ["Ge", 0.5583, 0.4665, 0.7187], ["O", 0.9754, 0.272, 0.3364], ["O", 0.7867, 0.4331, 0.4196], ["O", 0.2794, 0.5824, 0.3092], ["O", 0.8021, 0.5765, 0.587], ["O", 0.3973, 0.824, 0.7468], ["O", 0.0744, 0.8564, 0.3596], ["O", 0.1675, 0.3576, 0.409], ["Nb", 0.3983, 0.6225, 0.5292], ["Nb", 0.8424, 0.6644, 0.6515], ["O", 0.6815, 0.1665, 0.7324], ["Nb", 0.4048, 0.7344, 0.3426], ["O", 0.9578, 0.2764, 0.7517], ["O", 0.4246, 0.5053, 0.468], ["O", 0.4155, 0.6915, 0.5836], ["O", 0.8128, 0.4231, 0.7512], ["O", 0.394, 0.4165, 0.6989], ["O", 0.7674, 0.0818, 0.2916], ["Nb", 0.848, 0.6195, 0.4336], ["O", 0.0839, 0.4685, 0.2412], ["O", 0.9883, 0.021, 0.7445], ["Nb", 0.4081, 0.39, 0.2915], ["O", 0.0318, 0.0797, 0.3797], ["O", 0.9691, 0.3418, 0.6645], ["O", 0.795, 0.5662, 0.8343], ["Ge", 0.7782, 0.4291, 0.8677], ["O", 0.2384, 0.2916, 0.3246], ["O", 0.898, 0.2581, 0.576], ["Ge", 0.4859, 0.2611, 0.8804], ["O", 0.7469, 0.2351, 0.4925], ["Nb", 0.6343, 0.2616, 0.7764], ["Ge", 0.3567, 0.0138, 0.8298], ["O", 0.3636, 0.2868, 0.4118], ["O", 0.7429, 0.5739, 0.4869], ["O", 0.8881, 0.5567, 0.2243], ["O", 0.5996, 0.5767, 0.7658], ["Ge", 0.7117, 0.8784, 0.5295], ["O", 0.7441, 0.7618, 0.6321], ["O", 0.2969, 0.8071, 0.3637], ["O", 0.4181, 0.2412, 0.2732], ["Ge", 0.7268, 0.9008, 0.6372], ["Nb", 0.9076, 0.1113, 0.776], ["O", 0.7203, 0.9954, 0.7733], ["O", 0.2123, 0.8542, 0.7003], ["O", 0.9345, 0.4868, 0.8956], ["O", 0.2587, 0.6486, 0.498], ["O", 0.4903, 0.0742, 0.2232], ["Ge", 0.1899, 0.8329, 0.3265], ["Nb", 0.6635, 0.8909, 0.2763], ["O", 0.1198, 0.8393, 0.5249], ["O", 0.9366, 0.5633, 0.6733], ["Ge", 0.702, 0.6415, 0.8156], ["Ge", 0.949, 0.8547, 0.7586], ["Ge", 0.2586, 0.5438, 0.2481], ["O", 0.5958, 0.7733, 0.35], ["Ge", 0.4028, 0.3705, 0.557], ["Ge", 0.3149, 0.2766, 0.6618], ["O", 0.6897, 0.9445, 0.582], ["O", 0.4706, 0.5013, 0.3527], ["H", 0.4638, 0.9801, 0.2192], ["H", 0.4282, 0.7355, 0.2122], ["H", 0.9419, 0.6235, 0.2007], ["H", 0.5496, 0.6447, 0.2409], ["H", 0.2429, 0.406, 0.9059], ["H", 0.0967, 0.3648, 0.8865], ["H", 0.6411, 0.6925, 0.8858], ["H", 0.9824, 0.5842, 0.8982]]}, "definitions": "The barrier for holes is the channel's valence edge less the insulator's, and that for electrons is the insulator's conduction edge less the channel's. By our own rule, the glass's valence edge passes over one filled level for every 20 anions, which in oxides usually puts it 0.2 to 0.7 eV under the highest, and with nitrogen can put it further. Its conduction edge passes over up to as many empty levels that are spread over fewer than ten atoms.", "run_times": ["r²SCAN and HSE06 on the channel in our DFT code, 2 runs (3 to 12 atoms): 24 to 45 s each on 16 vCPUs (AMD EPYC, Intel Xeon).", "melt, quench and vibrations of the glass with PET-MAD, 6 runs (104 atoms): 2,745 to 3,048 s each on 4 vCPUs (AMD EPYC).", "r²SCAN relaxation of the glass in our DFT code, 6 runs (104 atoms): 294 to 513 s each on 16 vCPUs (AMD EPYC, Intel Xeon).", "levels of the glass in our DFT code, once with HSE06 and twice with dielectric-dependent PBE0, 6 runs (104 atoms): 344 to 801 s each on 16 vCPUs (AMD EPYC).", "melt and quench of the film with PET-MAD, 16 runs (142 atoms): 1,594 to 2,829 s each on 4 vCPUs (AMD EPYC).", "relaxation of the sheet on the film with PET-MAD and D3, 16 runs (178 atoms): 374 to 733 s each on 4 vCPUs (AMD EPYC).", "r²SCAN+rVV10 relaxation of the stack in our DFT code, 16 runs (178 atoms): 95 to 278 s each on 16 vCPUs (AMD EPYC, Intel Xeon)."]}